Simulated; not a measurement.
{"formula": "LuNiBi", "space_group": "F-43m", "property": "piezoelectric response", "method": {"name": "r²SCAN, from the Berry phases and stresses of strained cells, the Born charges and the vibrations at Γ, at 0 K", "program": "dft", "known_error": "In our tests of r²SCAN on three crystals like wurtzite, d₃₃ was 2 to 20% from the measured one, and a soft crystal's coefficients, or those whose electrons' and atoms' parts largely cancel, can be much further off."}, "notes": ["The coefficients are the independent ones of one domain, in Voigt's notation, with x along a and y in the plane of a and b. e is for a held strain, and d for a free crystal. Both change sign in the inverted crystal.", "The values leave out spin–orbit coupling.", "The remaining notes are on the crystal's structure and ground state.", "Without spin–orbit coupling, the gap in r²SCAN of a compound of Pb, Bi or Po can be far wider than the real one, as it is in PbTe and Bi₂Te₃."], "caution": "Some of these results are doubtful; see the notes after them.", "structure": {"cell": {"a": 6.352}, "sites": [["Lu", "4a", 0, 0, 0], ["Ni", "4c", 0.25, 0.25, 0.25], ["Bi", "4b", 0.5, 0.5, 0.5]], "relaxed_in": "r²SCAN", "starting_structure": "a calculated one from the Materials Project"}, "values": {"largest_longitudinal_e_C_per_m2": 0.29, "largest_longitudinal_d_pC_per_N": 2.8, "largest_shear_d_pC_per_N": 4.8, "size_of_hydrostatic_d_pC_per_N": 0.0, "largest_longitudinal_g_mV_m_per_N": 12.8, "largest_thickness_coupling_k2_percent": 0.2, "largest_shear_thickness_coupling_k2_percent": 0.6, "largest_clamped_film_e31f_C_per_m2": 0.29, "largest_harvesting_figure_GPa": 0.4, "e_C_per_m2": {"e14": 0.25}, "d_pC_per_N": {"d14": 4.8}, "elastic_constants_GPa": {"C11": 186, "C12": 47.4, "C44": 52.4}}, "ground_state": {"method": "r²SCAN", "program": "dft", "energy_above_hull_meV_per_atom": 0, "magnetic_order": "none"}, "notes_on_the_results": {"notes": ["The longitudinal e is largest in size along [111], at +0.29 C/m². Of that, +0.11 comes from the electrons with the atoms held, and +0.18 from the atoms' shifts, to which the vibration at 132 cm⁻¹ (52% Lu and 47% Bi, by kinetic energy) gives +0.15.", "A plate's most nearly longitudinal thickness vibration has a coupling k² of up to 0.2%, with the plate's normal along [111]. Along it, the static permittivity with the cell held is 24.2, and the stiffness against stretching is 163 GPa. A shear thickness vibration's k² is up to 0.6%, with the normal along [110]. Its motion is along (x, y, z) = (0.00, 0.00, 1.00), with an e of 0.25 C/m² in size and a stiffness at zero field of 52.4 GPa. The static permittivity along that normal is 24.2.", "In a film that its substrate holds in the plane, the transverse coefficient e₃₁,f, which is the charge on its faces for a stretch in the plane, is up to 0.29 C/m² in size, with the film's normal along (x, y, z) = (0.40, 0.40, 0.83). With that normal, e₃₁,f is −0.29 C/m² for a stretch along (x, y, z) = (0.71, −0.71, 0.00), against −0.06 for one across that. Of the −0.29, −0.11 comes from the electrons with the atoms held, and −0.18 from the atoms' shifts, to which the vibration at 132 cm⁻¹ (52% Lu and 47% Bi, by kinetic energy) gives −0.15. The harvesting figure e₃₁,f²/ε is up to 0.40 GPa, with the normal along (x, y, z) = (0.40, 0.40, 0.83), where the film's relative permittivity is 24.3.", "In size, the largest longitudinal d is 2.8 pC/N, along [111]. The largest voltage coefficient g of a plate with electrodes on its faces, which is d over the free crystal's permittivity, both along its normal, is 12.8 mV m/N, along [111]. The largest shear coefficient of any cut is 4.8 pC/N in size, with the field along [001], and the shear in the plane normal to the field. The crystal isn't polar, so an equal pressure on all sides gives no polarisation.", "A run warned that its k-mesh is coarse for the Berry phase, since the states at two neighbouring points overlap by only 0.69. So e and the figures that follow from it may be off, by an amount that we haven't tested."]}, "run_times": {"this_property": ["r²SCAN DFPT Γ-point phonons, permittivity and Born charges with their ground state (3 atoms, 9×9×9 k-mesh, further k-points of its own for the field's response): 44 s on 4 vCPUs (AMD EPYC).", "r²SCAN single point with Berry-phase polarisation, 3 runs (3 atoms, 10×10×10 k-mesh): 7 to 16 s each on 4 vCPUs (AMD EPYC), summing to 39 s.", "Together these used 5.5 vCPU-minutes."]}}